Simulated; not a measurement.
{"defect": "interstitial Na", "place": "3.9 Å into the amorphous SiO₂ from interface 2, the C face, (000-1), of 4H-SiC under SiO₂", "stack": "SiO₂ on the polar faces of 4H-SiC", "series": ["interstitial Na in a stack of SiO₂ on the polar faces of 4H-SiC, by its depth at interface 2, the C face, (000-1), of 4H-SiC under SiO₂"], "model": "The clean cell has 282 atoms and is 11.1 × 11.1 Å in the plane. It repeats 15 Å of 4H-SiC and 11 Å of amorphous SiO₂, with no vacuum. In the plane the 4H-SiC has r²SCAN's lattice constant (a = 3.078 Å). The film is one small, fully bonded network of about 2.2 g/cm³, which stands in for the glass. Interface 1 has 11 Si–O bonds to the film, with one C adatom on three Si. Interface 2 has eight C–Si and three C–O bonds to the film. The cell is one of 48 networks that were annealed by switching bonds under a model of springs, with eight H atoms on chosen sorts of site. The learned potential PET-MAD relaxed the lowest, and r²SCAN chose among eight for a low energy, a clean gap, a small field in the channel and a usual density. The cell was aged until 47 anneals and pushes with PET-MAD proposed nothing that r²SCAN put 0.01 eV lower. r²SCAN then relaxed its atoms and its period. A real interface has many local structures, and this is only one.", "method": "Plane-wave PAW DFT in our DFT code, with waves that fade out about a cutoff of 510 eV and end at 561, the one k-point (¼, ¼, ¼) and 0.01 eV of Gaussian smearing. The meta-GGA r²SCAN and the screened hybrid HSE06 each relaxed all the atoms, at a fixed lattice. The learned potential PET-MAD, which knows no charge, relaxed 68 starts near this site and proposed 12 forms. Rough neutral single points, and then the relaxed states' orbitals, suggested which charges could be stable with the Fermi level between about -1.6 and 4.7 eV on HSE06's scale below. No charge past ±4 was tried, nor past ±2 in a cell that differs from the clean one only by an O atom or an added H. r²SCAN relaxed the likeliest forms, and some that were built by rule, with the charge +1 or 0. In each charge that it held, it also relaxed any new form among the lowest two that another learned potential found from those forms and 32 or more distortions. That search had two rounds, whose starts and forms are counted together, repeats included. The second had more and other distortions, and handed up to twice as many forms to r²SCAN. HSE06 relaxed the lowest of them and further starts, with the charge +1 or 0. Each charge's lowest state was then solved again, in every functional, with a free spin and a search for lower electronic states. A charge counts only if it stays at the defect. Its periodic images are removed by this study's own solution of Komsa and Pasquarello's model, with a Gaussian charge and a fitted dipole between layers of calculated permittivity, lined up at the far atoms. As a check, HSE06 relaxed each state again in a cell of twice the area, without that search. A layer's band edges are calculated apart, in the same functional on a k-mesh, and lined up by the potential at its inner atoms. They are the bulk material's, and lack a thin layer's confinement, though a monolayer's are those of the lone sheet. A crystal's have r²SCAN's shift from spin–orbit coupling, which nothing else has, and a glass's lie in the tails of its bands. No energy has vibrations or temperature.", "known_errors": "Against 10 measured levels of dangling bonds at Si and SiC under SiO₂, HSE06 was 0.58 eV off on average (28% of the gap). That failed our check, as it did no better between like cases than predicting no change. On Si its +1/0 levels were on average 0.31 eV too low (28%), and its 0/−1 levels 0.13 eV too high (12%). On SiC those of a C adatom over a second-layer C, which may not be the measured centre, were 2.01 eV too high (62%). On the hollow site, which was tried afterwards, its +1/0 level was 0.43 eV too low (13%), and its 0/−1 level 0.92 eV too high (28%). Against 46 measured levels of main-group defects in bulk crystals, placed in the middle of such stacks' channels, HSE06 gave a value for 43, and was 0.13 eV off on average (7% of the gap). That missed our marks, but beat predicting no change between like cases. Against 24 measured levels of transition metals placed likewise, HSE06 was 0.18 eV off on average (13% of the gap). That passed our check. Against 9 measured levels in insulators, which are less surely assigned, HSE06 gave a value for 7, and was 0.54 eV off on average (8% of the insulator's calculated gap), mostly too low. That missed our marks, but beat predicting no change between like cases. Against 36 measured valence offsets at insulators, HSE06 was 0.73 eV off on average (36% of their size), mostly too low. That missed our marks, but beat predicting no change between like cases. HSE06's isotropic hyperfine couplings were a median of 22% from 9 measured ones. That missed our marks, but beat predicting no change between like cases. This stack's HSE06 barrier for holes from 4H-SiC into amorphous SiO₂, at its (0001) face, is 0.64 eV (23%) under the median of 4 laboratories' measurements, which span 1.1 eV. This stack's HSE06 barrier for electrons from the valence edge of 4H-SiC into amorphous SiO₂, at its (0001) face, is 0.72 eV (12%) under one laboratory's measurement. A 4×4 k-mesh moved r²SCAN's formation energies of seven defects by up to 0.03 eV (about 1%) in a stack on Si that is 12 Å wide, and a Si vacancy's by 0.18 eV (about 5%) in one of 11 Å. The search for forms had one round unless the method says two, and it can miss a lower one, above all in a glass. After one round, a harder search put some charge over 0.1 eV lower in r²SCAN in 18 of 70 random defects, by 0.55 eV on average (19% of those formation energies) and up to 1.3. After two, a third round did so in 8 of 50 others, by 0.47 eV on average (23% of those formation energies) and up to 1.0. A state with fewer than two unpaired electrons had our DFT code's light search for lower electronic states, and its standard one lowered none of 180 such states. In 139 defects, VASP's r²SCAN levels on the same structures differed by 0.02 eV on average (0.8% of the first layer's HSE06 gap).", "notes": ["None of the other charges that were tried gave HSE06 a deep level in that range. This cell can't show a shallow level.", "The defect may have further levels in its own layer's wider gap, since a charge whose orbital lies in the bands of 4H-SiC can't be kept on it here."], "conventions": "Edges, levels and orbitals count from each functional's own valence edge of 4H-SiC, where that layer comes nearest to the defect. A formation energy has the Fermi level there, and exchanges atoms with bcc Na. A solid element has its r²SCAN structure, a dense k-mesh, and no spin unless it's Cr, Mn, Fe, Co or Ni. A hybrid's energy for a metal is a doubtful zero, as the program often warned there of an unstable state, and its search lowered Co and Ni by 0.1 to 0.3 eV an atom. Atoms keep their numbers in the clean stack. The near atoms' places count from the defect's centre, with z across the layers. Each is at its periodic image nearest that, so a bond may cross the cell's edge. An IAO charge is an atom's charge in our DFT code's intrinsic atomic orbitals.", "band_edges_eV": {"HSE06": {"4H-SiC": {"valence": 0.0, "conduction": 3.13}, "amorphous SiO₂": {"valence": -2.2, "conduction": 5.27}}, "HISS": {"4H-SiC": {"valence": 0.0, "conduction": 3.67}, "amorphous SiO₂": {"valence": -2.54, "conduction": 6.0}}, "TASK": {"4H-SiC": {"valence": 0.0, "conduction": 2.96}, "amorphous SiO₂": {"valence": -1.98, "conduction": 6.52}}, "r²SCAN": {"4H-SiC": {"valence": 0.0, "conduction": 2.6}, "amorphous SiO₂": {"valence": -1.78, "conduction": 4.58}}, "G₀W₀ from HSE06, in the bulk crystal, on HSE06's scale, with no like correction to the defect's levels": {"known_error": "G₀W₀'s edges aren't shown to be better than the hybrids'. It has no vertex terms or vibrations, its gap of Si is 1.41 eV, or 26% over the 1.12 measured at room temperature, and a start from r²SCAN made seven crystals' gaps 6 to 15% narrower.", "4H-SiC": {"valence": -0.68, "conduction": 3.01}}}, "lowest held charges as the Fermi level rises through the gap of 4H-SiC": {"HSE06": ["+1"], "HISS": ["+1"], "TASK": ["+1"], "r²SCAN": ["+1"]}, "charge_states": [{"charge": "+1", "formation_energy_eV": {"HSE06": -3.46, "HISS": -3.84, "r²SCAN": -3.21}, "in_HSE06": {"net_spin_moment_mu_B": 0, "atoms": [{"atom": "Na283", "bonds_angstrom": {"O261": 2.501, "O276": 2.582, "O268": 2.677, "O262": 2.7}, "bond_angles_degrees": [85.5, 89.2, 89.9, 116.6, 117.6, 144.5], "iao_charge": 0.86}], "new_bonds_angstrom": {"O261–Na283": 2.5, "O262–Na283": 2.7, "O268–Na283": 2.68, "O276–Na283": 2.58}, "largest_move_of_a_host_atom_angstrom": {"within 5 Å": 0.1, "beyond": 0.07}, "included_correction_for_periodic_images_eV": 0.19, "near_atoms_angstrom": {"Na283": [0.0, 0.0, 0.0], "O261": [2.21, -0.2, 1.16], "O276": [-0.51, -1.67, -1.9], "O268": [1.3, 1.54, -1.76], "O262": [-1.02, 1.24, 2.17], "O270": [2.01, -2.13, -1.39], "Si214": [1.91, -1.14, 2.46], "O245": [-0.93, 1.11, -2.99], "Si203": [0.96, -1.91, -2.59], "Si207": [0.67, 1.01, -3.16], "O271": [0.85, -0.25, 3.31], "O242": [1.13, -2.53, 2.05], "O249": [-2.63, -0.98, 2.23], "O247": [1.22, -0.51, -3.37], "O243": [3.1, 2.0, 0.02], "Si208": [3.57, 0.64, 0.72], "Si196": [-2.4, 0.53, 2.78]}}, "change of HSE06's formation energy in a cell of twice the area, eV": 0.02}], "charges_tried_and_not_held": {"HSE06": {"0": "an electron lay in the stack's own empty states, wholly or in part"}, "r²SCAN": {"0": "an electron lay in the stack's own empty states, wholly or in part"}}, "agreement_of_the_functionals": {"formation_energies_of_one_sign": "1 of 1"}, "run_times": ["r²SCAN relaxation in our DFT code (282 atoms): 48 s on 16 vCPUs (AMD EPYC).", "search of the defect's forms with the learned potential PET-MAD, 2 runs (283 atoms): 1,146 to 1,616 s each on 16 vCPUs (AMD EPYC).", "r²SCAN single point with a search for lower states in our DFT code (282 atoms): 100 s on 16 vCPUs (AMD EPYC).", "r²SCAN rough single points on the proposed forms in our DFT code, 2 runs (283 atoms): 48 to 120 s each on 16 vCPUs (Intel Xeon 6975P-C).", "r²SCAN relaxation in our DFT code, 7 runs (283 atoms): 19 to 24 s each on one H100.", "relaxations with a learned potential, and not DFT, 2 runs (283 atoms): 5 to 11 s each on one shared H100.", "r²SCAN single point with a search for lower states in our DFT code (283 atoms): 12 s on one H100.", "HSE06 relaxation in our DFT code (282 atoms): 221 s on 16 vCPUs (AMD EPYC).", "HSE06 single point with a search for lower states in our DFT code (282 atoms): 29 s on one H200.", "HSE06 relaxation in our DFT code, 3 runs (283 to 565 atoms): 18 to 39 s each on one H100.", "HSE06 single point with a search for lower states in our DFT code (283 atoms): 34 s on one H100.", "HISS single point with a search for lower states in our DFT code (283 atoms): 56 s on one H100.", "HISS single point with a search for lower states in our DFT code (282 atoms): 53 s on one H200.", "TASK single point with a search for lower states in our DFT code (283 atoms): 14 s on one H100.", "TASK single point with a search for lower states in our DFT code (282 atoms): 84 s on 16 vCPUs (AMD EPYC).", "HSE06 relaxation in our DFT code (564 atoms): 32 s on one H200."]}